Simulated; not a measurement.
{"material": "amorphous Mg₀.₇Zn₀.₃O₁ on GaN", "family": "amorphous insulators on GaN and silicon carbide", "design": {"channel": "GaN", "host": "Mg", "guest": "Zn", "share": 0.3, "nitrogen": 0}, "what": "one cell of amorphous Mg₀.₇Zn₀.₃O₁", "formula": "Mg47Zn20O67", "method": "Quenched from the melt with the learned potential PET-MAD, which also gave the vibrations, and relaxed with its cell in r²SCAN (our DFT code). The gap with vibrations is from one snapshot, so its difference from the gap at rest is noisy. A gap is at Γ. It passes over one filled level for every 20 anions, and up to as many empty ones that are spread over fewer than ten atoms. The optical permittivity is from r²SCAN in VASP.", "check_against_measurements": {"summary": "Barriers for holes were compared with 18 photoemission values from three groups, mostly of simple oxides on GaN. A change of insulator within one group's values was 0.63 eV off, against 1.03 eV for predicting no change, but among the metal oxides alone it was hardly better than predicting no change. Barriers for electrons failed the same check (1.6 eV off, no better than no change), and oxynitrides, the interface's own dipole and the other properties are unchecked.", "properties": {"barrier for holes": {"bar": "missed, with an error in a change of 0.63 eV, where 0.5 was allowed and predicting no change gives 1.03", "least_change_taken_as_resolved": "0.65 eV"}}, "failed": {"barrier for electrons": "an error in a change of 1.63 eV, against a bar of 0.50 and 1.60 for predicting no change"}}, "known_limit": "Against 12 measured cases on GaN and SiC, ten of this method's conduction edges were within about 0.8 eV, as often high as low. MgO's was about 3 eV too low, and that of an oxide of Al and Ti 1.5 eV too high. So a change in the barrier for electrons between insulators was no better than predicting none.", "caveats": ["By our own rule, a cell is partly crystallised if its cations' strongest Bragg peak is over half a perfect crystal's. Glassy ones have 0.15 to 0.4 of it, and some lie between.", "The hybrid's gaps of these glasses can miss those of real films by about 2 eV either way. Silica's is 9.9 eV against a measured 8.9 (Afanas'ev and Stesmans, 2000), and MgO's barriers on GaN are 2.3 eV for holes and 0.1 for electrons, against a measured 1.2 and 2.8 (Supardan and colleagues, 2019)."], "quench_ps": 15.0, "partly_crystallised": false, "density_g_cm3": 3.766, "optical_permittivity_zz": 3.29, "gap_ev": {"r2scan": 2.453, "hse06": 3.532, "dielectric_dependent_pbe0": 4.775, "dielectric_dependent_pbe0_with_vibrations": 4.54}, "cations": {"Mg": {"anions_around": 4.638, "median_bond_angstrom": 2.035}, "Zn": {"anions_around": 3.9, "median_bond_angstrom": 1.973}}, "largest_force_left_ev_angstrom": 0.024, "structure_from_learned_potential": {"lattice_angstrom": [[11.619, 0.0, 0.0], [0.0, 11.619, 0.0], [0.0, 0.0, 11.619]], "sites_fractional": [["Mg", 0.7994, 0.9558, 0.3306], ["O", 0.5143, 0.9628, 0.0467], ["Zn", 0.8956, 0.6922, 0.318], ["Mg", 0.4377, 0.1113, 0.0814], ["Mg", 0.4097, 0.3588, 0.0059], ["Zn", 0.1076, 0.2772, 0.5332], ["O", 0.6677, 0.1334, 0.2117], ["O", 0.1145, 0.8581, 0.5315], ["O", 0.77, 0.4688, 0.0313], ["O", 0.6516, 0.6018, 0.8638], ["Mg", 0.398, 0.8434, 0.0062], ["O", 0.6336, 0.4173, 0.257], ["Zn", 0.442, 0.6964, 0.5541], ["Mg", 0.0643, 0.0299, 0.1522], ["Mg", 0.7809, 0.4873, 0.8443], ["O", 0.5891, 0.0787, 0.7865], ["Zn", 0.0329, 0.0165, 0.703], ["Mg", 0.3373, 0.6217, 0.1154], ["Mg", 0.1501, 0.0134, 0.4598], ["O", 0.7319, 0.8863, 0.0649], ["Mg", 0.2162, 0.6167, 0.906], ["Mg", 0.5922, 0.5671, 0.7122], ["O", 0.7855, 0.0612, 0.9243], ["O", 0.2925, 0.7129, 0.6495], ["Zn", 0.3997, 0.2175, 0.4675], ["Mg", 0.6428, 0.526, 0.129], ["O", 0.1785, 0.6659, 0.066], ["Mg", 0.7565, 0.1482, 0.7805], ["Zn", 0.0266, 0.5011, 0.6953], ["O", 0.8722, 0.5567, 0.4072], ["Mg", 0.2764, 0.0064, 0.8897], ["O", 0.2497, 0.927, 0.0389], ["O", 0.3774, 0.6751, 0.933], ["O", 0.8069, 0.1088, 0.4015], ["O", 0.9519, 0.5316, 0.8555], ["Mg", 0.9427, 0.8088, 0.5637], ["O", 0.6166, 0.6849, 0.0835], ["Zn", 0.0438, 0.5393, 0.4269], ["O", 0.5469, 0.93, 0.5699], ["O", 0.9691, 0.3569, 0.6213], ["O", 0.1371, 0.7528, 0.8406], ["Mg", 0.8682, 0.9151, 0.8697], ["O", 0.065, 0.2619, 0.9118], ["O", 0.1932, 0.5377, 0.5099], ["O", 0.5608, 0.2414, 0.0036], ["O", 0.9756, 0.648, 0.6298], ["O", 0.9481, 0.8726, 0.7232], ["O", 0.4576, 0.5077, 0.6175], ["Zn", 0.7006, 0.7807, 0.6974], ["Mg", 0.8415, 0.1723, 0.2474], ["Mg", 0.0311, 0.2555, 0.747], ["O", 0.9295, 0.1258, 0.7688], ["O", 0.7371, 0.1772, 0.6141], ["Mg", 0.2039, 0.7154, 0.4806], ["Mg", 0.2568, 0.3529, 0.8194], ["Mg", 0.5919, 0.8386, 0.1526], ["Zn", 0.685, 0.2188, 0.4421], ["Mg", 0.0702, 0.4296, 0.9438], ["Mg", 0.0717, 0.3114, 0.2688], ["Mg", 0.0874, 0.5955, 0.1903], ["O", 0.0959, 0.6886, 0.3447], ["Zn", 0.8887, 0.378, 0.1209], ["O", 0.1927, 0.2668, 0.3911], ["Zn", 0.4381, 0.4204, 0.2394], ["O", 0.9016, 0.8419, 0.3957], ["O", 0.5435, 0.1362, 0.4413], ["O", 0.3344, 0.1586, 0.9401], ["Mg", 0.9398, 0.1444, 0.9441], ["Mg", 0.9772, 0.7059, 0.798], ["O", 0.6875, 0.8615, 0.8308], ["O", 0.8812, 0.7492, 0.9355], ["O", 0.6928, 0.3778, 0.4849], ["Mg", 0.8923, 0.852, 0.094], ["Mg", 0.1722, 0.8339, 0.6965], ["O", 0.1817, 0.5009, 0.7792], ["Mg", 0.7112, 0.7421, 0.954], ["Mg", 0.2765, 0.1264, 0.6585], ["O", 0.7582, 0.317, 0.8153], ["O", 0.3951, 0.2713, 0.1658], ["O", 0.4075, 0.7802, 0.1725], ["O", 0.3924, 0.0511, 0.2434], ["O", 0.4275, 0.363, 0.8301], ["O", 0.3991, 0.8994, 0.8361], ["Zn", 0.8821, 0.1276, 0.5468], ["Mg", 0.6328, 0.9848, 0.9308], ["O", 0.0427, 0.1099, 0.5485], ["Mg", 0.7853, 0.4233, 0.3519], ["O", 0.1139, 0.4652, 0.2955], ["Mg", 0.5487, 0.4737, 0.4544], ["Mg", 0.553, 0.0436, 0.3025], ["O", 0.3478, 0.5571, 0.2745], ["Mg", 0.826, 0.6, 0.5635], ["Mg", 0.4296, 0.6964, 0.3179], ["Zn", 0.4482, 0.3557, 0.6654], ["Zn", 0.302, 0.9136, 0.2085], ["Mg", 0.482, 0.1989, 0.845], ["O", 0.1534, 0.9677, 0.289], ["O", 0.1928, 0.2681, 0.6845], ["Mg", 0.3905, 0.7442, 0.7821], ["Mg", 0.1251, 0.8202, 0.9954], ["O", 0.4165, 0.3725, 0.4123], ["Mg", 0.2777, 0.5443, 0.6482], ["Mg", 0.5774, 0.1007, 0.6082], ["Mg", 0.6321, 0.8048, 0.4607], ["O", 0.5333, 0.7257, 0.6923], ["O", 0.7648, 0.7583, 0.5569], ["O", 0.4759, 0.4943, 0.0793], ["Zn", 0.5301, 0.92, 0.739], ["Mg", 0.2766, 0.1765, 0.264], ["Zn", 0.5904, 0.274, 0.1738], ["O", 0.9312, 0.702, 0.1611], ["Mg", 0.1967, 0.2393, 0.0196], ["O", 0.7442, 0.5117, 0.6735], ["O", 0.0085, 0.4808, 0.0866], ["O", 0.1959, 0.0015, 0.7407], ["O", 0.3031, 0.0712, 0.4993], ["O", 0.437, 0.1963, 0.6535], ["Mg", 0.7804, 0.3508, 0.6386], ["O", 0.9005, 0.3227, 0.2837], ["O", 0.1337, 0.1858, 0.1639], ["O", 0.2412, 0.3994, 0.9834], ["Mg", 0.2587, 0.447, 0.3804], ["O", 0.6367, 0.8935, 0.3155], ["O", 0.3541, 0.7934, 0.433], ["Mg", 0.5222, 0.6022, 0.9634], ["Zn", 0.7192, 0.295, 0.9752], ["Zn", 0.7611, 0.0518, 0.0924], ["O", 0.0048, 0.9534, 0.0025], ["O", 0.5519, 0.6499, 0.4305], ["Mg", 0.9077, 0.5992, 0.0214], ["Zn", 0.3984, 0.9399, 0.4916], ["O", 0.8479, 0.2232, 0.0701], ["O", 0.897, 0.0099, 0.2012], ["Zn", 0.0593, 0.8457, 0.3402]]}, "structure_after_r2scan": {"lattice_angstrom": [[11.363, 0.002, 0.076], [0.002, 11.499, -0.01], [0.076, -0.01, 11.884]], "sites_fractional": [["Mg", 0.7962, 0.9559, 0.3258], ["O", 0.5184, 0.9696, 0.0481], ["Zn", 0.888, 0.691, 0.3202], ["Mg", 0.4386, 0.1183, 0.0763], ["Mg", 0.4195, 0.3656, 0.9993], ["Zn", 0.1135, 0.2854, 0.531], ["O", 0.6702, 0.1325, 0.2099], ["O", 0.1022, 0.8652, 0.5261], ["O", 0.771, 0.4647, 0.0249], ["O", 0.6557, 0.6078, 0.8619], ["Mg", 0.3992, 0.852, 0.0092], ["O", 0.6367, 0.4167, 0.2478], ["Zn", 0.4407, 0.7056, 0.5642], ["Mg", 0.0754, 0.0289, 0.1474], ["Mg", 0.777, 0.4836, 0.8406], ["O", 0.5959, 0.0748, 0.7853], ["Zn", 0.0357, 0.019, 0.6921], ["Mg", 0.3418, 0.6328, 0.1243], ["Mg", 0.1529, 0.0194, 0.454], ["O", 0.7365, 0.8872, 0.0662], ["Mg", 0.2228, 0.5996, 0.9251], ["Mg", 0.5535, 0.5296, 0.734], ["O", 0.7888, 0.0614, 0.9235], ["O", 0.2788, 0.7191, 0.6416], ["Zn", 0.4006, 0.2108, 0.4557], ["Mg", 0.6467, 0.5274, 0.1244], ["O", 0.178, 0.675, 0.0737], ["Mg", 0.7624, 0.1425, 0.7774], ["Zn", 0.0246, 0.4972, 0.6927], ["O", 0.8651, 0.5557, 0.4139], ["Mg", 0.2792, 0.0164, 0.8875], ["O", 0.2498, 0.9414, 0.0419], ["O", 0.376, 0.683, 0.9455], ["O", 0.8112, 0.1107, 0.3954], ["O", 0.9468, 0.5298, 0.8518], ["Mg", 0.9286, 0.8049, 0.5735], ["O", 0.6214, 0.6881, 0.083], ["Zn", 0.039, 0.5403, 0.4215], ["O", 0.5467, 0.9171, 0.5791], ["O", 0.9686, 0.3531, 0.6214], ["O", 0.157, 0.7459, 0.8421], ["Mg", 0.8753, 0.9135, 0.8664], ["O", 0.0773, 0.2619, 0.9036], ["O", 0.1855, 0.5361, 0.5057], ["O", 0.5656, 0.2447, 0.0002], ["O", 0.9711, 0.6441, 0.6351], ["O", 0.9691, 0.866, 0.7282], ["O", 0.4358, 0.4973, 0.6083], ["Zn", 0.682, 0.7218, 0.7277], ["Mg", 0.8456, 0.1709, 0.2428], ["Mg", 0.0382, 0.2524, 0.7421], ["O", 0.9366, 0.1218, 0.7723], ["O", 0.7412, 0.1717, 0.612], ["Mg", 0.1984, 0.7209, 0.4784], ["Mg", 0.2632, 0.3532, 0.8197], ["Mg", 0.5936, 0.8424, 0.1537], ["Zn", 0.6832, 0.2147, 0.4432], ["Mg", 0.064, 0.4291, 0.9313], ["Mg", 0.0701, 0.315, 0.2682], ["Mg", 0.0808, 0.6, 0.1893], ["O", 0.0853, 0.6939, 0.3449], ["Zn", 0.8909, 0.3784, 0.1187], ["O", 0.1884, 0.2666, 0.3861], ["Zn", 0.4454, 0.424, 0.2352], ["O", 0.8803, 0.8373, 0.4066], ["O", 0.5448, 0.1213, 0.4464], ["O", 0.3383, 0.1754, 0.9316], ["Mg", 0.9519, 0.1359, 0.9426], ["Mg", 0.9853, 0.699, 0.8016], ["O", 0.6907, 0.8547, 0.8306], ["O", 0.8929, 0.7498, 0.9393], ["O", 0.6869, 0.3748, 0.4827], ["Mg", 0.8984, 0.8506, 0.0947], ["Mg", 0.1551, 0.8342, 0.6935], ["O", 0.1782, 0.4989, 0.7791], ["Mg", 0.7188, 0.7494, 0.9598], ["Mg", 0.2812, 0.1222, 0.6562], ["O", 0.7574, 0.3124, 0.8117], ["O", 0.3907, 0.2799, 0.1541], ["O", 0.4116, 0.7888, 0.178], ["O", 0.3919, 0.062, 0.2408], ["O", 0.446, 0.3818, 0.8177], ["O", 0.4021, 0.903, 0.8438], ["Zn", 0.8861, 0.1313, 0.5356], ["Mg", 0.6332, 0.9845, 0.926], ["O", 0.0482, 0.1165, 0.5492], ["Mg", 0.7791, 0.4232, 0.3512], ["O", 0.116, 0.47, 0.2899], ["Mg", 0.5394, 0.4765, 0.4649], ["Mg", 0.5515, 0.044, 0.3002], ["O", 0.3591, 0.5634, 0.2787], ["Mg", 0.8157, 0.5935, 0.5701], ["Mg", 0.4394, 0.7058, 0.3251], ["Zn", 0.4214, 0.3436, 0.6493], ["Zn", 0.3027, 0.9186, 0.2143], ["Mg", 0.4949, 0.2067, 0.8361], ["O", 0.15, 0.9676, 0.29], ["O", 0.2063, 0.2746, 0.6772], ["Mg", 0.3543, 0.7499, 0.7927], ["Mg", 0.1333, 0.8228, 0.9904], ["O", 0.4174, 0.3658, 0.403], ["Mg", 0.2659, 0.5486, 0.6441], ["Mg", 0.5801, 0.0894, 0.6131], ["Mg", 0.6453, 0.8048, 0.4726], ["O", 0.5064, 0.7022, 0.7145], ["O", 0.7573, 0.7526, 0.5866], ["O", 0.4797, 0.5, 0.0766], ["Zn", 0.5381, 0.9014, 0.7444], ["Mg", 0.2783, 0.1895, 0.256], ["Zn", 0.599, 0.275, 0.1638], ["O", 0.9177, 0.6939, 0.1641], ["Mg", 0.2024, 0.2556, 0.0224], ["O", 0.7207, 0.5045, 0.6754], ["O", 0.0144, 0.4805, 0.0778], ["O", 0.1993, 0.0013, 0.7402], ["O", 0.3058, 0.073, 0.5], ["O", 0.4421, 0.1869, 0.6633], ["Mg", 0.772, 0.3459, 0.6377], ["O", 0.8974, 0.3259, 0.2779], ["O", 0.1342, 0.1925, 0.1598], ["O", 0.247, 0.4172, 0.9754], ["Mg", 0.2609, 0.4528, 0.3766], ["O", 0.6319, 0.8903, 0.3187], ["O", 0.3511, 0.7984, 0.4329], ["Mg", 0.5247, 0.6142, 0.9656], ["Zn", 0.7313, 0.2872, 0.9703], ["Zn", 0.7649, 0.0521, 0.088], ["O", 0.0092, 0.9581, 0.9987], ["O", 0.5533, 0.6535, 0.4429], ["Mg", 0.9048, 0.596, 0.0201], ["Zn", 0.4051, 0.9406, 0.4938], ["O", 0.8579, 0.2194, 0.0679], ["O", 0.9028, 0.0046, 0.2008], ["Zn", 0.0449, 0.8538, 0.3528]]}, "run_times": ["r²SCAN and HSE06 on the channel's crystal in our DFT code (4 atoms): 11 s on 16 vCPUs (Intel Xeon).", "melt, quench and vibrations of the glass with PET-MAD, 6 runs (134 atoms): 1,237 to 2,150 s each on 4 vCPUs (AMD EPYC, Intel Xeon).", "r²SCAN relaxation of the glass in our DFT code, 6 runs (134 atoms): 234 to 1,170 s each on 16 vCPUs (Intel Xeon).", "levels of the glass in our DFT code, once with HSE06 and twice with dielectric-dependent PBE0, 6 runs (134 atoms): 468 to 770 s each on 16 vCPUs (Intel Xeon).", "melt and quench of the insulator on the channel with PET-MAD, 10 runs (317 atoms): 595 to 2,212 s each on 16 vCPUs (AMD EPYC, Intel Xeon).", "r²SCAN relaxation of the stack in our DFT code, 10 runs (407 atoms): 299 to 1,074 s each on 16 vCPUs (Intel Xeon)."]}